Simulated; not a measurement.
{"formula": "RuPt", "space_group": "P4/nmm", "property": "optical response and colour of a metal", "method": {"name": "r²SCAN", "program": "dft", "known_error": "In our tests on 21 metals, its reflectance near 633 nm missed the measured one by 4 percentage points in the median, but by 19 to 28 in copper, TiN and AuAl₂, and in an earlier test by 38 in VN."}, "notes": ["The spectrum is that of independent particles, without local fields or spin–orbit coupling. The free electrons' damping isn't calculated, but taken as 0.1 eV. The transitions between bands are smeared by 0.1 eV, and their lifetimes, which would smooth peaks and dips, are left out.", "A reflectance is a flat surface's at normal incidence, and the colour is that of its mirror reflection in daylight. They and ε are means over polarisations. The film is free-standing and has that mean ε, and the sunlight is AM1.5G. The sphere is far smaller than the wavelength, and a value for a range is a mean over photon energy.", "The lowest plasmon is taken as the first energy at which ε₁ rises through zero with an ε₂ under 2, or under 5 if that zero is sharp."], "values": {"unscreened_plasma_energy_of_free_electrons_eV": 7.59, "least_unscreened_plasma_energy_over_polarisations_eV": 5.8, "polarisation_of_plasmon_and_onset": "across c", "lowest_plasmon_eV": null, "interband_onset_eV": null, "reflectance_percent": {"450 nm": 74, "550 nm": 78, "633 nm": 81, "650 nm": 81}, "permittivity_at_633_nm": {"ε1": -36, "ε2": 37}, "interband_ε2": {"0.5 eV": 147, "0.75 eV": 135, "1 eV": 104, "1.25 eV": 68, "1.5 eV": 60, "2 eV": 34, "3 eV": 19, "5 eV": 5.0}, "plasmonic_quality_−ε1/ε2_at_633_nm": 0.98, "colour_CIELAB": {"L*": 91, "a*": 0, "b*": 3, "C*": 3}, "sunlight_absorbed_by_an_opaque_piece_percent": 20, "daylight_through_a_10_nm_film_percent": 10, "width_of_hyperbolic_range_eV": 0.0, "absorption_of_a_small_sphere_in_water_um2_per_um3": {"400 to 700 nm": 7.0, "700 to 1350 nm": 1.6}, "mean_interband_ε2_from_800_to_2500_nm": 99}, "structure": {"origin_choice": 2, "cell": {"a": 2.712, "c": 7.823}, "sites": [["Ru", "2c", 0.25, 0.25, 0.1116], ["Pt", "2c", 0.25, 0.25, 0.6347]], "relaxed_in": "r²SCAN", "starting_structure": "a calculated one from the Alexandria database"}, "ground_state": {"method": "r²SCAN", "program": "dft", "energy_above_hull_meV_per_atom": 0, "magnetic_order": "none"}, "notes_on_the_results": {"notes": ["The free electrons' plasma energy is 7.59 eV (8.3 across c and 5.8 along c). The plasmon is given for light polarised across c, where the crystal conducts best. That polarisation's ε₁ first rises through zero at 11.32 eV, but with an ε₂ of 2.4 that is too damped to count as a plasmon. With such a loss a zero counts only if its width is under a fifth of its energy, and this one's width is 5.97 eV. That polarisation has no plasmon up to 24 eV.", "For light polarised across c, the ε₂ of the transitions between bands is already over 1 at 0.3 eV, the lowest energy that is looked at, so no onset is given.", "At 633 nm, depending on the polarisation, it reflects 82% across c and 79% along c, a contrast of 3 points.", "The absorption of a small sphere of it in water has no strong, clear peak between 0.5 and 5 eV, but rises to 64 μm² per μm³ by 5 eV. The sphere's plasmon needs ε₁ near −3.5 and a small ε₂.", "From 0.58 eV to 0.76 eV, ε₁ is negative for one polarisation and positive for another. But to count as hyperbolic it has to be larger in size than ε₂ in both, and no such range is 0.05 eV wide. Within that stretch it comes nearest at 0.68 eV, where ε is −120 + 146i across c and 16 + 165i along c."]}, "run_times": {"this_property": ["r²SCAN single point with independent-particle optics (4 atoms, 968 k-points, 39 empty bands): 7.9 min on 4 vCPUs (AMD EPYC)."]}}